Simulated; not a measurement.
{"formula": "EuCuO2", "space_group": "R-3m", "property": "orbital make-up of the electronic states", "method": {"name": "r²SCAN+U (U = 3 eV on Cu), with Löwdin's projections of the states", "program": "our DFT code", "known_error": "In our tests on eleven compounds of Cr to Ni, VASP's U, which acts on other orbitals than our DFT code's, gave the d states 1 to 9 points more of the valence edge, in one made the lowest empty state another band's, and moved the d states' centre up by up to 0.4 eV and the anion's p down by up to 0.6 in the five where those were compared, while another choice of orbitals often changes a share by 10 to 60% of itself."}, "notes": ["Our DFT code projects the states on free atoms' orbitals, made orthogonal by Löwdin's method, and our own script averages over energy, so counts and shares are approximate.", "A shell's centre is the mean energy of the middle 80% of its filled states, over all its element's atoms, and its marks are the means around their 10% and 90% points. Its count includes its share of the bonds, so a formally empty shell has one too.", "What a shell has below the lowest energy that is counted, as in the 2s bands of N, O and F, is left out, so its count can be short.", "Energies are from the Fermi level, and states are counted down to −12 eV. A shell may have gaps between its marks, so its centre is a mean and needn't be a level. Weight in a distant band can pull a mark far out, and the centre too.", "The U lowers the filled states of the shell that it acts on and raises the empty ones, so these figures depend on its size.", "Densities of states are of both spins, and are converged to about 5%, except beside narrow peaks and in dips. Those at the Fermi level are averaged over about 0.1 eV, so beside a steep edge they take in its tail.", "The rest of the states lies in shells that aren't named, such as most elements' outer s, or in no orbital, as between the atoms. Most metals' empty p shells aren't projected on, so their neighbours' counts and shares take in part of that weight.", "The d shell of Eu is wide enough to take in part of the neighbours' states, so its weight in the filled states and at the Fermi level can be too high.", "These states are calculated without spin–orbit coupling, which would split Eu 4f.", "The remaining notes are on the crystal's structure and ground state.", "r²SCAN can make the volume of a compound of divalent Eu 5% too small. It also binds trivalent Eu too weakly, by about 0.6 eV for each Eu atom beyond its usual error, in our test against measurement.", "r²SCAN+U can choose the wrong magnetic order, or give one to a crystal that really has none."], "caution": "The crystal's structure or ground state is in some doubt; see the notes after the results.", "values": {"filled_shells": {"Eu 5d": {"electrons_per_atom": 1.2, "centre_eV": -3.52, "lower_mark_eV": -5.1, "upper_mark_eV": -1.3}, "Eu 4f": {"electrons_per_atom": 6.3, "centre_eV": -1.39, "lower_mark_eV": -2.3, "upper_mark_eV": -0.8}, "Cu 3d": {"electrons_per_atom": 9.6, "centre_eV": -2.45, "lower_mark_eV": -4.4, "upper_mark_eV": -1.1}, "O 2p": {"electrons_per_atom": 4.9, "centre_eV": -3.39, "lower_mark_eV": -5.0, "upper_mark_eV": -1.1}}, "states_at_the_fermi_level_per_eV_per_atom": 0.12, "mean_states_per_eV_per_atom_in_ranges_from_the_fermi_level": {"−1.5 to 0 eV": 1.36, "−0.3 to 0 eV": 0.11, "0 to 0.3 eV": 0.79, "0 to 1.5 eV": 0.17}, "shares_at_the_fermi_level_percent": {"Eu 4f": 74, "O 2p": 17, "Cu 3d": 5, "the rest": 3}, "states_at_the_fermi_level_per_eV_per_atom_of_its_element": {"Eu 5d": 0.002, "Eu 4f": 0.37, "Cu 3d": 0.024, "O 2p": 0.043}}, "structure": {"cell": {"a": 3.651, "c": 16.978}, "sites": [["Eu", "3a", 0, 0, 0], ["Cu", "3b", 0, 0, 0.5], ["O", "6c", 0, 0, 0.3934]], "relaxed_in": "r²SCAN+U (U = 3 eV on Cu)", "starting_structure": "a measured one from the Crystallography Open Database"}, "ground_state": {"method": "r²SCAN+U", "program": "our DFT code", "energy_above_hull_meV_per_atom": 0, "magnetic_order": "ferromagnetic", "kind_of_order_is_decided_in_this_method": false}, "notes_on_the_results": {"notes": ["Within 1.5 eV of the Fermi level the density of states, per eV and atom and averaged over about 0.1 eV, is highest (3.00) at −1.15 eV. It stays above half of that from −1.78 to −0.88 eV, which reaches beyond those 1.5 eV. Within 1.5 eV of the Fermi level it is lowest (0.000) at the upper end of that range.", "The remaining notes are on the crystal's structure and ground state.", "Its Eu has a moment of about 6 μB, which marks it as trivalent, or nearly so. The real trivalent ion has no moment in its ground state, since its orbital moment, which is left out here, cancels its spin. r²SCAN+U also puts its one empty majority-spin 4f level at or just above the Fermi level, which closes any real gap or makes it far too narrow.", "The magnetic order is undecided, since the lowest states are too close to rank with confidence.", "The gap depends on the order: in r²SCAN+U and on the same k-points, another state, with opposed spins and no net moment, has a gap of 0.28 eV.", "r²SCAN puts europium's filled 4f states too high, which often closes a gap, and then makes its magnetic order unreliable. In that functional the crystal's electrons nearly fill whole bands, so the real one may well be a semiconductor."]}, "run_times": {"this_property": ["Our DFT code, r²SCAN+U single point with density of states (4 atoms, 11×11×11 k-mesh, 21×21×21 k-mesh for the density of states, spin-polarised): 30 s on 16 vCPUs (AMD EPYC)."]}}